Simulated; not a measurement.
{"formula": "LaMoO4", "space_group": "P4/nbm", "property": "phonon spectrum", "method": {"name": "harmonic phonons by finite displacements in r²SCAN+U", "program": "Our DFT code for the forces and phonopy 4.13 for the dynamical matrices, with our own scripts for the force constants, their interpolation and the sums", "known_error": "In our tests of r²SCAN, 11 of 136 crystals with a measured structure had an imaginary mode, and in 7 crystals whose lowest mode was at 20i to 73i cm⁻¹, VASP's lay within 9 cm⁻¹ of it. Those tests had phonopy's usual interpolation, and not this one, which hasn't been tested against measurement. It's least sure for the softest sound waves, which it can make too stiff or too soft, above all in layers, chains or molecules."}, "notes": ["The force constants are from frozen waves at 8 distinct wavevectors, on a superlattice that is at least 10 Å across.", "Its magnetic state has less symmetry than its space group, as has any distortion that comes with it, which can split modes, and where it makes two kinds of one named point, the softer is listed.", "The LO–TO splitting is from Born charges and ε∞ found by perturbation theory in our DFT code with PBEsol+U, on the crystal as relaxed in PBEsol+U, with a U of 4.38 eV on Mo, so the longitudinal modes and the highest frequency are less sure than the rest.", "The optical frequencies at Γ are without the shift of the longitudinal modes.", "The zone's boundary is listed only where a wave doubles the cell.", "A negative frequency is an imaginary one.", "The remaining notes are on the crystal's structure and ground state.", "The gap in r²SCAN+U may be too narrow, but a U on Mo or W can also open a gap in a crystal that is really a metal.", "r²SCAN+U can choose the wrong magnetic order, or give one to a crystal that really has none.", "A U can give moments to a compound with one d electron that really has none, as it does the metal SrVO₃, and VO₂, whose ions really pair."], "caution": "Some of these results are doubtful; see the notes after them.", "values": {"has_imaginary_modes": true, "most_imaginary_frequency_cm-1": -75, "most_imaginary_at": "M", "highest_frequency_cm-1": 850, "optical_frequencies_at_gamma_cm-1": [19, 19, 30, 32, 109, 150, 150, 160, 161, 191, 203, 212, 243, 243, 278, 278, 310, 318, 327, 327, 360, 360, 391, 397, 418, 587, 587, 633, 633, 668, 682, 788, 789], "highest_longitudinal_frequency_at_gamma_cm-1": 846, "frequencies_at_zone_boundary_cm-1": {"M": [-75, -75, 71, 71, 90, 90, 132, 132, 145, 145, 163, 163, 186, 186, 261, 261, 301, 301, 304, 304, 304, 304, 314, 314, 382, 382, 393, 393, 576, 576, 672, 672, 719, 719, 791, 791], "Z": [-51, -51, -24, -23, 112, 116, 116, 123, 123, 166, 166, 178, 187, 189, 208, 245, 265, 265, 267, 274, 299, 338, 338, 356, 356, 392, 416, 428, 604, 604, 614, 614, 642, 780, 802, 850], "A": [-50, -50, 80, 80, 87, 87, 121, 121, 138, 138, 144, 144, 209, 209, 270, 270, 275, 275, 286, 286, 299, 299, 327, 327, 373, 373, 399, 399, 596, 596, 677, 677, 694, 694, 795, 795], "X": [28, 28, 85, 85, 107, 107, 130, 130, 152, 152, 164, 164, 206, 206, 225, 225, 251, 251, 282, 282, 304, 304, 365, 365, 383, 383, 409, 409, 608, 608, 675, 675, 697, 697, 789, 789], "R": [62, 62, 103, 103, 112, 112, 136, 136, 144, 144, 176, 176, 206, 206, 206, 206, 254, 254, 282, 282, 308, 308, 340, 340, 391, 391, 403, 403, 600, 600, 608, 608, 751, 751, 793, 793]}, "dispersion_cm-1": {"(ζ, 0, 0)": {"ζ = 0": [0, 0, 0, 19, 19, 32, 104, 109, 150, 150, 161, 188, 191, 203, 213, 243, 243, 278, 278, 310, 318, 327, 360, 360, 382, 397, 415, 418, 587, 633, 633, 668, 682, 716, 789, 792], "ζ = 1/8*": [-26, 16, 38, 40, 40, 50, 109, 114, 149, 150, 160, 186, 190, 203, 217, 238, 246, 274, 280, 303, 317, 324, 362, 363, 381, 396, 414, 414, 588, 631, 640, 668, 682, 716, 789, 791], "ζ = 1/4*": [-20, 24, 59, 65, 74, 75, 120, 127, 148, 149, 157, 186, 187, 203, 225, 226, 255, 265, 286, 286, 311, 318, 366, 368, 377, 394, 407, 412, 593, 625, 658, 669, 680, 715, 789, 790], "ζ = 1/2": [28, 28, 85, 85, 107, 107, 130, 130, 152, 152, 164, 164, 206, 206, 225, 225, 251, 251, 282, 282, 304, 304, 365, 365, 383, 383, 409, 409, 608, 608, 675, 675, 697, 697, 789, 789]}, "(ζ, ζ, 0)": {"ζ = 0": [0, 0, 0, 19, 19, 31, 101, 109, 150, 150, 161, 187, 191, 204, 212, 243, 243, 278, 278, 310, 318, 327, 360, 360, 385, 395, 418, 419, 587, 633, 633, 668, 682, 726, 789, 790], "ζ = 1/4*": [-47, 39, 46, 60, 82, 107, 128, 131, 138, 146, 159, 180, 186, 199, 232, 234, 260, 279, 282, 296, 312, 322, 341, 362, 387, 392, 396, 405, 584, 611, 669, 678, 679, 723, 789, 790], "ζ = 1/2": [-75, -75, 71, 71, 90, 90, 132, 132, 145, 145, 163, 163, 186, 186, 261, 261, 301, 301, 304, 304, 304, 304, 314, 314, 382, 382, 393, 393, 576, 576, 672, 672, 719, 719, 791, 791]}, "(0, 0, ζ)": {"ζ = 0": [0, 0, 0, 19, 21, 30, 32, 109, 150, 150, 160, 161, 203, 212, 229, 243, 272, 278, 295, 310, 318, 327, 327, 360, 360, 391, 397, 418, 587, 587, 633, 635, 668, 788, 789, 846], "ζ = 1/4*": [-47, -47, 25, 27, 75, 75, 100, 111, 149, 149, 158, 158, 196, 210, 225, 244, 269, 272, 280, 290, 309, 332, 333, 358, 358, 392, 408, 423, 591, 592, 627, 629, 654, 784, 797, 847], "ζ = 1/2": [-51, -51, -24, -23, 112, 116, 116, 123, 123, 166, 166, 178, 187, 189, 208, 245, 265, 265, 267, 274, 299, 338, 338, 356, 356, 392, 416, 428, 604, 604, 614, 614, 642, 780, 802, 850]}}, "density_of_states": {"bin_width_cm-1": 50, "percent_of_modes": [3, 7, 15, 9, 8, 12, 8, 10, 4, 0, 0, 4, 5, 4, 2, 6, 1], "percent_imaginary": 2.4}, "mean_frequency_cm-1": null, "zero_point_energy_meV_per_atom": null, "vibrational_entropy_J_per_K_mol_atoms": null, "isochoric_heat_capacity_J_per_K_mol_atoms": null}, "structure": {"origin_choice": 2, "cell": {"a": 5.697, "c": 5.173}, "sites": [["La", "2a", 0.25, 0.25, 0], ["Mo", "2d", 0.75, 0.25, 0.5], ["O", "8m", 0.0773, 0.9227, 0.2626]], "relaxed_in": "r²SCAN+U (U = 2.7 eV on Mo)", "starting_structure": "a calculated one from the Alexandria database"}, "ground_state": {"method": "r²SCAN+U", "program": "our DFT code", "energy_above_hull_meV_per_atom": 38, "magnetic_order": "antiferromagnetic"}, "notes_on_the_results": {"notes": ["For the interpolation, each force constant, apart from the dipoles' part, which is summed by Ewald's method, is shared among its pair's periodic images, with weights that fall as the seventh power of their distance, and the shares are then adjusted to meet Born and Huang's conditions of rotational invariance and zero stress. That leaves the modes at the superlattice's own wavevectors as they were calculated.", "There are imaginary modes at 3 of the 8 wavevectors that were calculated. The lowest calculated mode is 75i cm⁻¹ at M. It has 61% of its kinetic energy on O, 22% on La and 17% on Mo. O moves furthest. So the crystal would distort at 0 K, unless zero-point motion prevents it. Heat can make such a structure stable, which harmonic phonons can't show.", "The sums over the modes don't count as values, since they need every mode to be real. With every imaginary mode, which is 2.4% of all, taken as a real one of the same size, the sums over the zone give a mean frequency of 324 cm⁻¹, a zero-point energy of 60.2 meV per atom, and at 298 K an entropy of 24.1 and a heat capacity of 19.7 J/(K·mol of atoms). The lowest gap in the spectrum runs from 428 to 576 cm⁻¹.", "The forces are those of its calculated antiferromagnetic order at 0 K.", "The dispersion's lines are in the reciprocal axes of the conventional cell, and run from Γ up to the wave that doubles the primitive cell. A point with * is interpolated, which is least sure for the lowest branches, and can make a real mode imaginary, or an imaginary one real. At ζ = 0 the longitudinal modes have their shift for that direction. The moments make some equivalent directions unlike. Each line is only one of those, and its indices don't say which.", "The remaining notes are on the crystal's structure and ground state.", "The crystal's relaxation began in space group Pnc2 with 12 atoms in the primitive cell, and ended within 0.03 Å of the higher symmetry of space group P4/nbm.", "Another structure of this formula, one from Alexandria in space group C2/c, lies 28 meV per atom below the crystal."]}, "run_times": {"this_property": ["Our DFT code, r²SCAN+U single point, 85 runs (spin-polarised): from 37 s (12 atoms, 384 k-points) to 2.2 min (24 atoms, 192 k-points) on 16 vCPUs (AMD EPYC), summing to 2.2 h.", "Our DFT code, PBEsol+U single point, 5 runs (12 atoms, spin-polarised): from 8 s (36 k-points, light settings) to 38 s (250 k-points) on 4 vCPUs (AMD EPYC), summing to 81 s.", "Our DFT code, PBEsol+U search for the lowest filling of the orbitals, 2 runs (12 atoms, 3×3×3 k-mesh, spin-polarised, light settings): 9 to 69 s each on 4 vCPUs (AMD EPYC).", "Our DFT code, PBEsol+U relaxation (12 atoms, 120 k-points, spin-polarised, 13 steps): 36 s on 16 vCPUs (AMD EPYC).", "Our DFT code, PBEsol+U single point with band energies, 2 runs (12 atoms, 250 k-points, spin-polarised): 18 s (bands at 10 k-points) and 22 s (bands at 127 k-points) on 16 vCPUs (AMD EPYC).", "Our DFT code, PBEsol+U DFPT permittivity and Born charges with their ground state (12 atoms, 128 k-points, further k-points of its own for the field's response, spin-polarised): 38 s on 16 vCPUs (AMD EPYC).", "phonopy, phonon spectrum and thermal properties from given force constants (12 atoms): 2 s on 4 vCPUs (AMD EPYC).", "phonopy, phonon spectrum and thermal properties from given force constants (12 atoms): 13 s on 1 vCPU (Intel Xeon).", "phonopy, phonon density of states from given force constants (12 atoms): 3 s on 1 vCPU (Intel Xeon).", "phonopy, phonon dispersion from given force constants (12 atoms): 1 s on 1 vCPU (Intel Xeon).", "Together these used 36 vCPU-hours."]}}